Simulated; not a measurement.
{"formula": "Mg2FeWO6", "space_group": "P2_1/c", "property": "band gap and magnetic moments under pressure", "method": {"name": "r²SCAN+U (U = 2.5 eV on Fe and 3 eV on W), from cells of slightly less and more volume with the shape and atoms relaxed, at 0 K", "program": "dft", "known_error": "In our tests of r²SCAN on nine mostly stiff crystals without moments, the gap's dE/d ln V was on average 1.0 eV from the measured one and its dE/dP 7 meV per GPa, though a soft crystal's error per GPa can be many times that, and those tests say nothing of a magnet's slopes."}, "notes": ["The slopes leave out spin–orbit coupling, which can change them.", "The remaining notes are on the crystal's structure and ground state.", "In our tests on oxides, the gap in r²SCAN with a U missed measured ones by 0.5 eV on average, and was about as often too wide as too narrow.", "r²SCAN+U can choose the wrong magnetic order, or give one to a crystal that really has none."], "caution": "The crystal's structure or ground state is in some doubt; see the notes after the results.", "structure": {"cell": {"a": 5.136, "b": 5.269, "c": 9.315, "beta": 123.26}, "sites": [["Mg", "4e", 0.2281, 0.0417, 0.7265], ["Fe", "2a", 0, 0, 0], ["W", "2d", 0.5, 0, 0.5], ["O", "4e", 0.147, 0.0982, 0.2771], ["O", "4e", 0.2257, 0.6765, 0.0444], ["O", "4e", 0.438, 0.2051, 0.0984]], "relaxed_in": "r²SCAN+U (U = 2.5 eV on Fe and 3 eV on W)", "starting_structure": "a calculated one from the Materials Project"}, "values": {"gap_slope_with_pressure_meV_per_GPa": -40.1, "gap_slope_with_log_volume_eV": 5.6, "least_direct_gap_slope_with_log_volume_eV": 5.57, "log_moment_slope_with_log_volume": 0.03, "hydrostatic_bulk_modulus_GPa": 139}, "ground_state": {"method": "r²SCAN+U", "program": "dft", "energy_above_hull_meV_per_atom": 67, "band_gap_eV": 1.98, "band_gap_with_spin_orbit_eV": 1.91, "magnetic_order": "antiferromagnetic"}, "notes_on_the_results": {"notes": ["With 2% less and more volume (steps of 0.02 in ln V), and the shape and atoms relaxed, in the same magnetic order, the pressure changes by +2.97 and −2.61 GPa, which is a bulk modulus of 139 GPa. Each 1% of volume changes a by 0.26%, b by 0.14% and c by 0.50%, and the angles too.", "The r²SCAN+U gap changes by −109 meV when squeezed and by +115 meV when stretched, so dE/d ln V is 5.60 eV and dE/dP is −40.1 meV per GPa.", "The least direct gap changes by −109 meV when squeezed and by +114 meV when stretched, so its dE/d ln V is 5.57 eV and its dE/dP is −40.0 meV per GPa.", "The integral of the spin density's size, which is 0.40 μB per atom, changes by −0.07% when squeezed and by +0.07% when stretched, so d ln m/d ln V is 0.03.", "The remaining notes are on the crystal's structure and ground state.", "Another structure of this formula, one from the Materials Project in space group P1, lies 37 meV per atom below the crystal.", "The lowest calculated mixture of competing phases rests on the fitted energy of Fe, with which that metal's compounds are usually off by 0.1 eV for each of its atoms, and seldom by over 0.3. Alloys and other metal-rich compounds of Fe are left out in r²SCAN+U, and one of them might lower the mixture."]}, "run_times": {"this_property": ["r²SCAN+U relaxation in a fixed cell, 9 runs (40 atoms, 96 k-points, spin-polarised): from 62 s (3 steps) to 3.9 min (4 steps) on 16 vCPUs, summing to 21 min.", "r²SCAN+U single point with band energies, 3 runs (40 atoms, 96 k-points, bands at 35 k-points, spin-polarised): 40 s to 1.8 min each on 16 vCPUs, summing to 4.0 min.", "Together these used 6.6 vCPU-hours."]}}